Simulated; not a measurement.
{"formula": "Na2ZnFe(PO4)2", "space_group": "P2_1/c", "property": "orbital make-up of the electronic states", "method": {"name": "r²SCAN+U (U = 2.5 eV on Fe), with Löwdin's projections of the states", "program": "our DFT code", "known_error": "In our tests on eleven compounds of Cr to Ni, VASP's U, which acts on other orbitals than our DFT code's, gave the d states 1 to 9 points more of the valence edge, in one made the lowest empty state another band's, and moved the d states' centre up by up to 0.4 eV and the anion's p down by up to 0.6 in the five where those were compared, while another choice of orbitals often changes a share by 10 to 60% of itself."}, "notes": ["Our DFT code projects the states on free atoms' orbitals, made orthogonal by Löwdin's method, and our own script averages over energy, so counts and shares are approximate.", "A shell's centre is the mean energy of the middle 80% of its filled states, over all its element's atoms, and its marks are the means around their 10% and 90% points. Its count includes its share of the bonds, so a formally empty shell has one too.", "What a shell has below the lowest energy that is counted, as in the 2s bands of N, O and F, is left out, so its count can be short.", "In our tests against measurement (in arXiv:1505.05245 and arXiv:2007.11150), r²SCAN put the d states of Zn and Cd 1.6 to 3.2 eV too high.", "Energies are from the valence-band top, and states are counted down to −12 eV, or −17 for Zn 3d. A shell may have gaps between its marks, so its centre is a mean and needn't be a level. Weight in a distant band can pull a mark far out, and the centre too.", "The U lowers the filled states of the shell that it acts on and raises the empty ones, so these figures depend on its size.", "The shares of the highest filled and the lowest empty state are means over any states that are degenerate with them. Those within 0.3 eV can differ, since a flatter band nearby can outweigh that state.", "The rest of the states lies in shells that aren't named, such as most elements' outer s, or in no orbital, as between the atoms. At the lowest empty state it is so large that the named shells are a poor description. Most metals' empty p shells aren't projected on, so their neighbours' counts and shares take in part of that weight.", "The remaining notes are on the crystal's structure and ground state.", "In our tests on oxides, the gap in r²SCAN with a U missed measured ones by 0.5 eV on average, and was about as often too wide as too narrow.", "r²SCAN+U can choose the wrong magnetic order, or give one to a crystal that really has none."], "caution": "The crystal's structure or ground state is in some doubt; see the notes after the results.", "structure": {"cell": {"a": 5.024, "b": 8.944, "c": 8.44, "beta": 126.1}, "sites": [["Na", "4e", 0.2878, 0.1488, 0.7555], ["Zn", "2a", 0, 0, 0], ["Fe", "2d", 0.5, 0, 0.5], ["P", "4e", 0.2094, 0.6761, 0.2472], ["O", "4e", 0.1177, 0.1215, 0.4374], ["O", "4e", 0.1962, 0.6497, 0.7461], ["O", "4e", 0.243, 0.6204, 0.4303], ["O", "4e", 0.5008, 0.6172, 0.2499]], "relaxed_in": "r²SCAN+U (U = 2.5 eV on Fe)", "starting_structure": "a calculated one from the Materials Project"}, "values": {"filled_shells": {"Zn 3d": {"electrons_per_atom": 10.0, "centre_eV": -5.55, "lower_mark_eV": -6.8, "upper_mark_eV": -3.7}, "Fe 3d": {"electrons_per_atom": 6.2, "centre_eV": -3.05, "lower_mark_eV": -5.9, "upper_mark_eV": -0.2}, "P 3p": {"electrons_per_atom": 1.1, "centre_eV": -6.48, "lower_mark_eV": -7.7, "upper_mark_eV": -4.0}, "O 2p": {"electrons_per_atom": 5.1, "centre_eV": -4.25, "lower_mark_eV": -7.7, "upper_mark_eV": -2.0}}, "shares_within_0.3_eV_of_the_valence_band_top_percent": {"Fe 3d": 93, "O 2p": 5, "the rest": 1}, "shares_within_0.3_eV_of_the_conduction_band_bottom_percent": {"Fe 3d": 77, "O 2p": 3, "P 3p": 1, "the rest": 20}, "shares_of_the_highest_filled_state_percent": {"Fe 3d": 93, "O 2p": 5, "the rest": 1}, "shares_of_the_lowest_empty_state_percent": {"Fe 3d": 14, "O 2p": 1, "P 3p": 1, "the rest": 83}}, "ground_state": {"method": "r²SCAN+U", "program": "our DFT code", "energy_above_hull_meV_per_atom": 13, "magnetic_order": "antiferromagnetic"}, "notes_on_the_results": {"notes": ["The remaining notes are on the crystal's structure and ground state.", "The electrons with a U may settle in several states, and this is the lowest that a search found in this cell."]}, "run_times": {"this_property": ["Our DFT code, r²SCAN+U single point with density of states (28 atoms, 60 k-points, 616-point k-mesh for the density of states, spin-polarised): 1.7 min on 16 vCPUs (AMD EPYC)."]}}